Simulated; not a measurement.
{"what": "the Hf 4f, Al 2p and O 1s XPS lines at a defect", "defect": "a vacancy of O", "place": "0.5 Å into the amorphous HfO₂ from interface 2, amorphous HfO₂ over amorphous Al₂O₃", "stack": "amorphous HfO₂ on amorphous Al₂O₃", "series": ["XPS lines: the O vacancy in a stack of amorphous HfO₂ on amorphous Al₂O₃, by its depth at interface 2, amorphous HfO₂ over amorphous Al₂O₃"], "model": "The clean cell has 250 atoms and is 11.0 × 11.0 Å in the plane. It repeats 12 Å of amorphous HfO₂ and 11 Å of amorphous Al₂O₃, with no vacuum. The periodic stack has 12 Å of amorphous HfO₂ and 11 Å of amorphous Al₂O₃, with two abrupt interfaces and no hydrogen. Both glasses were melted and quenched together, with walls to keep their cations from mixing, on the learned potential NEP89, and then annealed on the learned potential PET-MAD, while a restraint kept the layers from polarising along the normal. This one was chosen from 8 that r²SCAN relaxed, by their energies, gaps, built-in fields and odd coordinations. r²SCAN aged it by keeping whichever of 210 local disturbances lowered it, and relaxed its atoms and its period at a fixed area. It is one model of many possible local structures.", "method": "XPS binding energies by ΔSCF in VASP 6.6.1, with plane waves to 420 eV and PAW potentials, in the screened hybrid HSE06, the meta-GGA r²SCAN and the GGA PBEsol, each self-consistent. A binding energy is the total energy with one core electron taken from one atom, less the ground state's, with the atoms held. The valence electrons relax about the hole. The hole is spherical and has no spin, and the other core electrons are frozen, so there are no multiplets, spin–orbit splittings, satellites or widths. The structures were relaxed beforehand in our DFT code's HSE06. The runs have the one k-point (¼, ¼, ¼). The electron leaves the cell, and the hole's periodic images are removed by this study's own solution of Komsa and Pasquarello's model, with the layers' calculated optical permittivities. That leaves a lone hole at its nearest interface, with the thick layer on each side going on for ever, and with any layer of under 8.5 Å between them as it is. No layer has free carriers. The defect has the lowest form that a search found near its site, from starts that were built by rule or proposed by learned potentials. It's named as it was built, and its bonds show what it became. Only a few of the added and near atoms have a hole. Most near ones were picked for a bond to an added atom or for the largest change of their potential in our DFT code, so they aren't typical. Each charge has the spin that a search for lower electronic states found in our DFT code, and keeps it with the hole. Of the charges that stayed at the defect, those given are up to three that HSE06 has lowest as the Fermi level crosses the gap of amorphous HfO₂, with the one at its top, and the neutral one of a bare O vacancy. None under −4 was tried, and those over +4 only for some impurities and added protons. The defect's own images are removed by that model too, with static permittivities, and its cell is lined up with the clean stack at the far atoms. The PAW files are Al_GW, Hf_sv_GW and O. VASP's warning from BRMIX comes once, as a charged cell's run starts from neutral atoms' densities, and is harmless there. Where mixing didn't settle, a run went on by direct minimisation, and any error from FEXCP is that first try's.", "known_errors": "Against measurements, this study's HSE06 values (r²SCAN's at metals) were off on average by 0.32 eV (28.4%) in 55 shifts of atoms at interfaces or defects (with the right sign in 50 of the 51 of 0.3 eV or more), 0.33 eV (12.1%) in 16 shifts between layers (with the right sign in 16 of the 16 of 0.3 eV or more) and 0.42 eV (42% of a typical shift of 1 eV) in 38 lines counted from another element's or from a metal's Fermi level. Our marks are 25% with nine right signs in ten for each of the first two groups, and 0.5 eV for the third. By those, the first misses. Without GeO₂'s values, whose miss led us to change Ge's PAW file, the first group was 0.29 eV (26.6%) off, and the first misses. 49 more measured values have no calculated one. A measured peak's assignment to a bonding is itself often inferred, and some were measured on another shell, as Ga's and Ge's 3d. Of the shifts in the first two groups, O's 12 were 0.50 eV (32.1%) off. As a test of the frozen core, HSE06's shifts between gas molecules were set against all-electron ΔSCF in PySCF: Hf 4f was, on average over 3 shifts, 0.29 eV (21%) too large; Al 2p was, on average over 2 shifts, 0.15 eV (12%) off; O 1s was, on average over 15 shifts, 0.02 eV (1%) off. In r²SCAN, a cell of twice the area moved six shifts in three clean stacks by up to 0.04 eV (4% of a shift of 1 eV), and a 4 × 4 mesh of k-points by up to 0.01. A shift between two layers includes this model's interface dipole. Its error can only be judged from the band offsets, which have the functional's own error too. In our DFT code's HSE06 its barrier for electrons from amorphous HfO₂ into amorphous Al₂O₃, as a mean over its interfaces, is 0.35 eV (126%) under the difference of their measured barriers on Si, and has the opposite sign, so which side's band edge is the higher is probably wrong here. Over this study's defects the size checks average 0.02, 0.03 and 0.07 eV at charges 0, ±1 and ±2 (about 9, 3 and 6% of the initial-state changes), though far-reaching forms have none. At ±3 and ±4, where few have one, the correction for the defect's images averages 0.4 eV (25%). No higher charge has one, so those are the least sure. ", "notes": ["With the defect in charge +2, Al144 lies 1.3 Å from its own site in the clean stack; O111 lies 1.4 Å from its own site in the clean stack; 13 bonds beyond the defect's own atoms have formed or broken, so the changes include a rearrangement of the stack.", "With the defect in charge −2, 8 bonds beyond the defect's own atoms have formed or broken, so the changes include a rearrangement of the stack."], "conventions": "A shift is positive where the binding energy is higher, and counts from a layer's mean line in the clean stack: Hf 4f and O 1s from that of the amorphous HfO₂ and Al 2p and O 1s from that of the amorphous Al₂O₃. A mean line is that of the layer's regular inner atoms, with their mean initial state and the mean screening of up to three of them. A shift's initial-state part is that of the core's Kohn–Sham level in the ground state, and its final-state part is the rest, which comes from how the hole is screened. Where both layers have an element, each atom's shift counts from the layer in which it lies. No shift between the two layers is given, since this model's interface dipole is probably far from a real stack's. Each binding energy is calculated as a difference from the same line in a gas, and put on an absolute scale by the measured Al 2p at 79.33 eV in Al(C₅H₇O₂)₃ (as given in Schaaf, Lawrence Berkeley Laboratory preprint LBL-4176, 1975, on an old scale that is probably about 0.2 eV low) and O 1s at 539.9 eV in H₂O (as given in Huang, J. Chem. Theory Comput., 20, 7990, 2024). A shift uses no measured value. The valence edge of amorphous HfO₂ is its bulk's, at the layer's middle in the clean stack, in each functional's own bands, and a crystal's includes spin–orbit coupling. Its distance from this cell's last filled level is our DFT code's, with r²SCAN's for PBEsol. A measurement from the Fermi level is higher by that level's height over the edge. An IAO charge is an atom's charge in our DFT code's intrinsic atomic orbitals, in HSE06, without the hole. Atoms keep their numbers in the clean stack. A depth counts from the plane that divides two layers, which an interface's own atoms can lie on either side of. Interface 1 is amorphous HfO₂ under amorphous Al₂O₃. Interface 2 is amorphous HfO₂ over amorphous Al₂O₃. Added atoms follow the last. A change is an atom's binding energy with the defect, less its own in the clean stack. Places in Å count from the defect's centre, with z across the layers. In the model of the images the defect is three Gaussian charges of either sign, at that centre and 4 Å above and below it, which add up to its own and are fitted to the far atoms' levels. A size check is what a cell of twice the area, relaxed again, would add to a line's initial-state part, going by the potential at that atom in our DFT code's HSE06. The values don't include it.", "mean_lines_of_the_clean_stack": [{"line": "Hf 4f", "layer": "amorphous HfO₂", "inner_atoms": 21, "of_which_a_hole_counts_in_the_mean": 3, "shift_eV": "the zero", "Hf 4f binding energy from the valence edge of amorphous HfO₂, less that of gaseous HfF₄ from the vacuum, eV": {"HSE06": -11.55, "r²SCAN": -10.76, "PBEsol": -10.48}, "standard_deviation_of_their_initial_state_shifts_in_PBEsol_eV": 0.24, "slope_of_the_layer's_initial_state_shifts_along_z_in_PBEsol_eV_per_nm": 0.04, "part of the line that is screening by the other layers, in the continuum model, eV": 0.04}, {"line": "O 1s", "layer": "amorphous HfO₂", "inner_atoms": 39, "of_which_a_hole_counts_in_the_mean": 3, "shift_eV": "the zero", "O 1s binding energy from the valence edge of amorphous HfO₂, eV": {"HSE06": 527.45, "r²SCAN": 528.19, "PBEsol": 528.61}, "standard_deviation_of_their_initial_state_shifts_in_PBEsol_eV": 0.29, "slope_of_the_layer's_initial_state_shifts_along_z_in_PBEsol_eV_per_nm": 0.04, "part of the line that is screening by the other layers, in the continuum model, eV": 0.04}, {"line": "Al 2p", "layer": "amorphous Al₂O₃", "inner_atoms": 23, "of_which_a_hole_counts_in_the_mean": 3, "shift_eV": "the zero", "Al 2p binding energy on a scale that puts the mean O 1s line of the amorphous Al₂O₃ at 531 eV, eV": {"HSE06": 74.7, "r²SCAN": 74.63, "PBEsol": 74.56}, "standard_deviation_of_their_initial_state_shifts_in_PBEsol_eV": 0.25, "slope_of_the_layer's_initial_state_shifts_along_z_in_PBEsol_eV_per_nm": -0.36, "part of the line that is screening by the other layers, in the continuum model, eV": -0.05}, {"line": "O 1s", "layer": "amorphous Al₂O₃", "inner_atoms": 39, "of_which_a_hole_counts_in_the_mean": 3, "shift_eV": "the zero", "standard_deviation_of_their_initial_state_shifts_in_PBEsol_eV": 0.45, "slope_of_the_layer's_initial_state_shifts_along_z_in_PBEsol_eV_per_nm": -0.36, "part of the line that is screening by the other layers, in the continuum model, eV": -0.07}], "the_same_atoms_in_the_clean_stack": [{"atom": "Hf38", "place": "0.3 Å into the amorphous HfO₂ from interface 2", "bonds_angstrom": {"O202": 1.994, "O219": 2.06, "O214": 2.072, "O86": 2.137, "O189": 2.202, "O120": 2.379, "O46": 2.624}, "iao_charge": 1.6, "Hf 4f shift, eV": {"HSE06": 0.63, "r²SCAN": 0.61, "PBEsol": 0.56}, "parts_of_PBEsol's_shift_eV": {"initial_state": 0.46, "final_state": 0.1}}, {"atom": "Al144", "place": "0.1 Å into the amorphous Al₂O₃ from interface 2", "bonds_angstrom": {"O198": 1.815, "O225": 1.832, "O214": 1.842, "O108": 1.929, "O202": 2.115}, "iao_charge": 1.28, "Al 2p shift, eV": {"HSE06": 0.58, "r²SCAN": 0.54, "PBEsol": 0.5}, "parts_of_PBEsol's_shift_eV": {"initial_state": 0.76, "final_state": -0.26}}, {"atom": "O111", "place": "4.9 Å into the amorphous HfO₂ from interface 2", "bonds_angstrom": {"Hf26": 1.928, "Hf37": 1.98}, "bond_angles_degrees": [140], "iao_charge": -0.73, "O 1s shift, eV": {"HSE06": -0.56, "r²SCAN": -0.51, "PBEsol": -0.51}, "parts_of_PBEsol's_shift_eV": {"initial_state": -0.48, "final_state": -0.03}}, {"atom": "O87", "place": "2.6 Å into the amorphous HfO₂ from interface 2", "bonds_angstrom": {"Hf34": 1.993, "Hf37": 2.053, "Hf10": 2.092}, "bond_angles_degrees": [108, 110, 132], "iao_charge": -0.72, "O 1s shift, eV": {"HSE06": 0.45, "r²SCAN": 0.42, "PBEsol": 0.41}, "parts_of_PBEsol's_shift_eV": {"initial_state": 0.27, "final_state": 0.14}}], "with_the_defect": [{"charge": "+2", "net_spin_moment_mu_B": 0, "Fermi levels at which our DFT code's HSE06 has it lowest of the charges that stayed at the defect, in eV over the valence edge of amorphous HfO₂ where that layer comes nearest, in a gap of 5.55 eV": [0.0, 3.86], "place": "0.5 Å into the amorphous HfO₂ from interface 2", "new_bonds_angstrom": {"Hf3–O199": 2.29, "Hf10–O111": 2.26, "Hf11–O57": 2.33, "Hf30–O61": 2.45, "Hf34–O68": 2.16, "Hf37–O219": 2.19, "Hf38–O87": 2.13, "Hf38–O198": 2.04, "O62–Al144": 1.83, "O120–Al170": 1.81, "Al144–O177": 1.99}, "broken_bonds_angstrom": {"Hf6–O92": 2.88, "Hf11–O61": 3.7, "Hf11–O113": 3.73, "Hf34–O42": 3.19, "Hf35–O198": 3.82, "Hf38–O120": 3.44, "O62–Al167": 2.69, "O68–Al143": 2.52, "O101–Al145": 2.45, "O108–Al144": 3.44, "Al170–O177": 2.77}, "atoms_with_a_hole": [{"atom": "Hf38", "which": "1.7 Å from the defect's centre", "place": "0.6 Å into the amorphous HfO₂ from interface 2", "bonds_angstrom": {"O202": 2.023, "O198": 2.039, "O219": 2.099, "O87": 2.133, "O86": 2.176, "O189": 2.27, "O46": 2.363}, "iao_charge": 1.59, "Hf 4f shift, eV": {"HSE06": 0.83, "r²SCAN": 0.82, "PBEsol": 0.77}, "parts_of_PBEsol's_shift_eV": {"initial_state": 0.67, "final_state": 0.1}, "change_eV": {"HSE06": 0.2, "r²SCAN": 0.21, "PBEsol": 0.21}, "parts_of_PBEsol's_change_eV": {"initial_state": 0.21, "final_state": 0.0}}, {"atom": "Al144", "which": "2.7 Å from the defect's centre", "place": "0.2 Å into the amorphous Al₂O₃ from interface 2", "bonds_angstrom": {"O202": 1.814, "O225": 1.822, "O62": 1.828, "O177": 1.992, "O198": 1.998}, "iao_charge": 1.29, "Al 2p shift, eV": {"HSE06": 0.84, "r²SCAN": 0.8, "PBEsol": 0.75}, "parts_of_PBEsol's_shift_eV": {"initial_state": 1.0, "final_state": -0.25}, "change_eV": {"HSE06": 0.27, "r²SCAN": 0.26, "PBEsol": 0.25}, "parts_of_PBEsol's_change_eV": {"initial_state": 0.24, "final_state": 0.01}}, {"atom": "O111", "which": "4.1 Å from the defect's centre", "place": "4.2 Å into the amorphous HfO₂ from interface 2", "bonds_angstrom": {"Hf37": 2.042, "Hf26": 2.076, "Hf10": 2.263}, "bond_angles_degrees": [98, 127, 134], "iao_charge": -0.78, "O 1s shift, eV": {"HSE06": 0.69, "r²SCAN": 0.68, "PBEsol": 0.63}, "parts_of_PBEsol's_shift_eV": {"initial_state": 0.66, "final_state": -0.03}, "change_eV": {"HSE06": 1.24, "r²SCAN": 1.19, "PBEsol": 1.14}, "parts_of_PBEsol's_change_eV": {"initial_state": 1.15, "final_state": -0.01}}, {"atom": "O87", "which": "1.9 Å from the defect's centre", "place": "1.6 Å into the amorphous HfO₂ from interface 2", "bonds_angstrom": {"Hf34": 2.025, "Hf38": 2.133, "Hf10": 2.152, "Hf37": 2.186}, "iao_charge": -0.71, "O 1s shift, eV": {"HSE06": 1.29, "r²SCAN": 1.22, "PBEsol": 1.2}, "parts_of_PBEsol's_shift_eV": {"initial_state": 0.94, "final_state": 0.26}, "change_eV": {"HSE06": 0.84, "r²SCAN": 0.8, "PBEsol": 0.8}, "parts_of_PBEsol's_change_eV": {"initial_state": 0.68, "final_state": 0.12}}], "near_atoms_angstrom": {"O198": [-0.99, 0.57, 0.66], "Hf38": [-0.95, -1.4, 0.12], "O87": [0.92, -1.2, 1.12], "Hf10": [0.28, 0.31, 2.51], "O202": [-2.16, -0.56, -1.28], "O189": [0.71, -2.18, -1.21], "Al144": [-2.34, 1.14, -0.7], "O108": [0.75, 2.65, -0.51], "O230": [2.67, 0.15, -0.88], "O42": [2.15, 1.0, 1.73], "O219": [-1.26, -1.57, 2.19], "Hf34": [2.54, -1.64, -0.02], "Hf32": [2.45, 2.0, 0.04], "O86": [-0.6, -3.49, 0.58], "O225": [-1.92, 2.27, -2.07], "Hf37": [0.44, -2.93, 2.37], "O174": [1.63, -0.61, -3.44], "O111": [1.01, -1.48, 3.69]}, "PBEsol's initial-state changes of the near atoms' lines, with no hole, eV": {"O198 1s": 0.21, "Hf38 4f": 0.21, "O87 1s": 0.68, "Hf10 4f": 0.57, "O202 1s": 0.52, "O189 1s": 0.14, "Al144 2p": 0.24, "O108 1s": -0.61, "O230 1s": 0.48, "O42 1s": 0.13, "O219 1s": 0.33, "Hf34 4f": 0.16, "Hf32 4f": -0.22, "O86 1s": 0.37, "O225 1s": 0.66, "Hf37 4f": 0.61, "O174 1s": 0.7}}, {"charge": "0", "net_spin_moment_mu_B": 0, "Fermi levels at which our DFT code's HSE06 has it lowest of the charges that stayed at the defect, in eV over the valence edge of amorphous HfO₂ where that layer comes nearest, in a gap of 5.55 eV": [3.87, 4.33], "place": "0.5 Å into the amorphous HfO₂ from interface 2", "new_bonds_angstrom": {"Hf38–O87": 2.37}, "broken_bonds_angstrom": {"Hf38–O46": 3.02, "Hf38–O120": 3.29, "Al144–O202": 2.71}, "atoms_with_a_hole": [{"atom": "Hf38", "which": "1.7 Å from the defect's centre", "place": "0.5 Å into the amorphous HfO₂ from interface 2", "bonds_angstrom": {"O202": 1.894, "O219": 2.027, "O86": 2.143, "O189": 2.225, "O87": 2.373}, "iao_charge": 1.34, "Hf 4f shift, eV": {"HSE06": -0.42, "r²SCAN": -0.39, "PBEsol": -0.29}, "parts_of_PBEsol's_shift_eV": {"initial_state": -0.15, "final_state": -0.14}, "change_eV": {"HSE06": -1.05, "r²SCAN": -1.0, "PBEsol": -0.85}, "parts_of_PBEsol's_change_eV": {"initial_state": -0.61, "final_state": -0.24}, "size_check_eV": 0.03}, {"atom": "Al144", "which": "1.8 Å from the defect's centre", "place": "at interface 2", "bonds_angstrom": {"O225": 1.837, "O198": 1.845, "O108": 1.848}, "bond_angles_degrees": [93, 98, 119], "iao_charge": 0.78, "Al 2p shift, eV": {"HSE06": -0.71, "r²SCAN": -0.8, "PBEsol": -0.65}, "parts_of_PBEsol's_shift_eV": {"initial_state": 0.23, "final_state": -0.88}, "change_eV": {"HSE06": -1.29, "r²SCAN": -1.34, "PBEsol": -1.15}, "parts_of_PBEsol's_change_eV": {"initial_state": -0.52, "final_state": -0.63}, "size_check_eV": 0.04}, {"atom": "O111", "which": "4.8 Å from the defect's centre", "place": "4.7 Å into the amorphous HfO₂ from interface 2", "bonds_angstrom": {"Hf26": 1.929, "Hf37": 1.96}, "bond_angles_degrees": [151], "iao_charge": -0.73, "O 1s shift, eV": {"HSE06": -0.39, "r²SCAN": -0.35, "PBEsol": -0.38}, "parts_of_PBEsol's_shift_eV": {"initial_state": -0.38, "final_state": 0.0}, "change_eV": {"HSE06": 0.17, "r²SCAN": 0.16, "PBEsol": 0.13}, "parts_of_PBEsol's_change_eV": {"initial_state": 0.1, "final_state": 0.03}, "size_check_eV": 0.0}, {"atom": "O87", "which": "2.2 Å from the defect's centre", "place": "2.2 Å into the amorphous HfO₂ from interface 2", "bonds_angstrom": {"Hf34": 2.004, "Hf37": 2.104, "Hf10": 2.112, "Hf38": 2.373}, "iao_charge": -0.72, "O 1s shift, eV": {"HSE06": 0.86, "r²SCAN": 0.81, "PBEsol": 0.8}, "parts_of_PBEsol's_shift_eV": {"initial_state": 0.67, "final_state": 0.13}, "change_eV": {"HSE06": 0.42, "r²SCAN": 0.39, "PBEsol": 0.39}, "parts_of_PBEsol's_change_eV": {"initial_state": 0.4, "final_state": -0.01}, "size_check_eV": -0.03}], "near_atoms_angstrom": {"Hf38": [-1.05, -1.4, 0.01], "Al144": [-0.83, 1.53, -0.56], "O87": [0.65, -1.25, 1.66], "Hf10": [-0.05, 0.65, 2.27], "O189": [0.78, -2.06, -1.07], "O42": [1.94, 0.84, 1.38], "Hf34": [2.22, -1.16, 0.42], "O198": [-1.24, 1.91, 1.2], "O202": [-2.39, -0.62, -1.09], "O219": [-1.79, -1.08, 1.87], "O108": [0.55, 2.76, -0.63], "O230": [2.89, 0.21, -0.87], "Hf32": [2.37, 2.11, -0.08], "O225": [-1.88, 2.23, -1.89], "O86": [-0.72, -3.42, 0.61], "O174": [1.38, -0.5, -3.35], "Al135": [1.56, -2.25, -2.75], "O111": [0.98, -2.3, 4.15]}, "PBEsol's initial-state changes of the near atoms' lines, with no hole, eV": {"Hf38 4f": -0.61, "Al144 2p": -0.52, "O87 1s": 0.4, "Hf10 4f": 0.01, "O189 1s": 0.05, "O42 1s": 0.16, "Hf34 4f": -0.08, "O198 1s": 0.16, "O202 1s": -0.47, "O219 1s": -0.09, "O108 1s": 0.13, "O230 1s": 0.16, "Hf32 4f": 0.12, "O225 1s": -0.06, "O86 1s": 0.02, "O174 1s": -0.01, "Al135 2p": -0.05}}, {"charge": "−2", "net_spin_moment_mu_B": 0, "Fermi levels at which our DFT code's HSE06 has it lowest of the charges that stayed at the defect, in eV over the valence edge of amorphous HfO₂ where that layer comes nearest, in a gap of 5.55 eV": [4.34, 5.55], "place": "0.5 Å into the amorphous HfO₂ from interface 2", "new_bonds_angstrom": {"Hf8–O90": 2.27, "Hf11–O57": 2.25, "Hf26–O87": 2.18, "Hf28–O111": 2.8, "Hf37–O219": 2.4, "Hf40–O111": 2.05}, "broken_bonds_angstrom": {"Hf8–O82": 2.87, "Hf11–O113": 3.41, "Hf34–O87": 3.09, "Hf38–O120": 3.02}, "atoms_with_a_hole": [{"atom": "Hf38", "which": "1.8 Å from the defect's centre", "place": "0.5 Å into the amorphous HfO₂ from interface 2", "bonds_angstrom": {"O202": 2.026, "O219": 2.104, "O86": 2.109, "O189": 2.149, "O46": 2.764}, "iao_charge": 1.15, "Hf 4f shift, eV": {"HSE06": -1.25, "r²SCAN": -1.18, "PBEsol": -0.98}, "parts_of_PBEsol's_shift_eV": {"initial_state": -0.46, "final_state": -0.52}, "change_eV": {"HSE06": -1.88, "r²SCAN": -1.79, "PBEsol": -1.55}, "parts_of_PBEsol's_change_eV": {"initial_state": -0.92, "final_state": -0.63}}, {"atom": "Al144", "which": "1.7 Å from the defect's centre", "place": "at interface 2", "bonds_angstrom": {"O198": 1.809, "O225": 1.881, "O108": 1.966, "O202": 2.06}, "iao_charge": 0.88, "Al 2p shift, eV": {"HSE06": -0.91, "r²SCAN": -0.95, "PBEsol": -0.82}, "parts_of_PBEsol's_shift_eV": {"initial_state": 0.15, "final_state": -0.97}, "change_eV": {"HSE06": -1.49, "r²SCAN": -1.49, "PBEsol": -1.32}, "parts_of_PBEsol's_change_eV": {"initial_state": -0.6, "final_state": -0.72}}, {"atom": "O111", "which": "6.0 Å from the defect's centre", "place": "5.5 Å into the amorphous HfO₂ from interface 2", "bonds_angstrom": {"Hf26": 2.024, "Hf40": 2.05, "Hf37": 2.566, "Hf28": 2.8}, "iao_charge": -0.77, "O 1s shift, eV": {"HSE06": -1.12, "r²SCAN": -1.1, "PBEsol": -1.02}, "parts_of_PBEsol's_shift_eV": {"initial_state": -0.86, "final_state": -0.16}, "change_eV": {"HSE06": -0.56, "r²SCAN": -0.59, "PBEsol": -0.51}, "parts_of_PBEsol's_change_eV": {"initial_state": -0.38, "final_state": -0.13}}, {"atom": "O87", "which": "3.8 Å from the defect's centre", "place": "3.9 Å into the amorphous HfO₂ from interface 2", "bonds_angstrom": {"Hf37": 2.032, "Hf10": 2.172, "Hf26": 2.18}, "bond_angles_degrees": [101, 110, 144], "iao_charge": -0.77, "O 1s shift, eV": {"HSE06": -0.57, "r²SCAN": -0.55, "PBEsol": -0.5}, "parts_of_PBEsol's_shift_eV": {"initial_state": -0.31, "final_state": -0.19}, "change_eV": {"HSE06": -1.02, "r²SCAN": -0.96, "PBEsol": -0.91}, "parts_of_PBEsol's_change_eV": {"initial_state": -0.57, "final_state": -0.34}}], "near_atoms_angstrom": {"Al144": [-1.03, 1.31, -0.51], "Hf38": [-0.94, -1.59, -0.03], "Hf10": [0.07, 0.26, 2.29], "O202": [-2.23, -0.31, -0.94], "O42": [1.96, 0.58, 1.4], "O198": [-1.38, 1.72, 1.21], "Hf34": [2.16, -1.3, 0.43], "O189": [0.8, -2.19, -1.13], "O108": [0.46, 2.59, -0.61], "O219": [-1.37, -1.4, 2.02], "Hf32": [2.26, 1.88, -0.11], "O230": [2.82, 0.06, -0.93], "O225": [-1.9, 2.19, -1.93], "O86": [-0.62, -3.57, 0.62], "O174": [1.41, -0.58, -3.38], "O87": [1.15, -1.3, 3.35], "Hf37": [0.41, -2.96, 2.45], "O111": [0.61, -3.23, 4.99]}, "PBEsol's initial-state changes of the near atoms' lines, with no hole, eV": {"Al144 2p": -0.6, "Hf38 4f": -0.92, "Hf10 4f": -0.62, "O202 1s": -0.23, "O42 1s": -0.08, "O198 1s": -0.59, "Hf34 4f": -0.84, "O189 1s": -0.19, "O108 1s": -0.23, "O219 1s": 0.23, "Hf32 4f": -0.17, "O230 1s": -0.17, "O225 1s": -0.34, "O86 1s": -0.29, "O174 1s": -0.3, "O87 1s": -0.57, "Hf37 4f": -0.36}}], "agreement_of_the_functionals_on_the_changes": {"margin": 0.1, "all methods": {"on_each_atom's_sign": {"agree": 12, "disagree": 0}, "on_each_pair's_order": {"agree": 62, "disagree": 0, "too_close_to_tell": 4}}, "r²SCAN against HSE06": {"on_each_atom's_sign": {"agree": 12, "disagree": 0}, "on_each_pair's_order": {"agree": 62, "disagree": 0, "too_close_to_tell": 4}, "mean_difference": -0.000833, "mean_absolute_difference_as_percent_of_the_mean_size": 4.1, "mean_absolute_difference_in_changes_between_atoms_as_percent_of_their_mean_size": 4.4}, "PBEsol against HSE06": {"on_each_atom's_sign": {"agree": 12, "disagree": 0}, "on_each_pair's_order": {"agree": 62, "disagree": 0, "too_close_to_tell": 4}, "mean_difference": 0.065, "mean_absolute_difference_as_percent_of_the_mean_size": 11.9, "mean_absolute_difference_in_changes_between_atoms_as_percent_of_their_mean_size": 12.3}}, "median minutes for one hole on 32 CPUs, with each functional starting from the last one's orbitals": {"PBEsol": 4.2, "r²SCAN": 4.0, "HSE06": 26.5}, "run_times": ["single points of the ground state in VASP, in PBEsol, then r²SCAN, then HSE06, 4 runs (249 to 250 atoms): 2,571 to 3,660 s each on 32 vCPUs (AMD EPYC, Intel Xeon).", "single points with a core hole in VASP, in PBEsol, then r²SCAN, then HSE06, 28 runs (249 to 250 atoms): 1,512 to 3,916 s each on 32 vCPUs (AMD EPYC, Intel Xeon).", "single points with a core hole in VASP, in PBEsol, then r²SCAN, 2 runs (249 atoms): 563 to 710 s each on 32 vCPUs (AMD EPYC)."]}